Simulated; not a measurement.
{"formula": "Ba4Bi3", "space_group": "I-43d", "property": "relaxed structure and formation energy", "method": {"name": "r²SCAN+rVV10", "program": "our DFT code", "known_error": "On compounds with a large volume per atom in our tests, it missed measured formation enthalpies by 0.06 eV per atom and volumes by 1.7% on average. Its competing phases and elements may have used any of our builds. Put on one zero, their energies agreed within 0.13 meV per atom in nine of ten, but about one magnetic run in fifty ended in another state."}, "notes": ["A learned potential took the relaxation's first steps, and DFT finished it. No distortion of lower symmetry was looked for, except any that an order of spins or orbitals brings, so the crystal may be unstable against one.", "The hull is built from a list of measured and predicted phases of these elements, in the same method. Most of those were relaxed by a learned potential and then loosely by DFT, which in a few left the potential's cell as it was.", "Without spin–orbit coupling, which lowers free atoms of Tl, Pb, Bi and Po, the cohesive energy is too high.", "The states at the Fermi level are averaged over about 0.1 eV.", "The formation energy is relative to bcc Ba and rhombohedral Bi.", "A real form can lie above another if it is made at high pressure or temperature. DFT can also misrank two forms, as r²SCAN puts rutile above anatase, and hcp Co above bcc."], "caution": "Some of these results are doubtful; see the notes after them.", "values": {"formation_energy_eV_per_atom": -1.167, "energy_above_hull_meV_per_atom": 22, "cohesive_energy_eV_per_atom": 3.53, "band_gap_eV": 0.0, "states_at_fermi_level_per_eV_per_atom": 1.05, "unenhanced_sommerfeld_coefficient_mJ_per_K2_per_mol_of_atoms": 2.48, "density_g_per_cm3": 6.57, "volume_Å3_per_atom": 42.45, "magnetic_order": "none", "formation_energy_with_spin_orbit_eV_per_atom": -1.193, "band_gap_with_spin_orbit_eV": 0.0, "states_at_fermi_level_with_spin_orbit_per_eV_per_atom": 0.6, "dimensions_of_bonding": 3, "is_polar": false, "nearest_neighbours_Å": {"Ba–Bi": 3.56}, "neighbours": {"Ba": "6 Bi (3 at 3.56 and 3 at 3.78 Å) and 3 Ba at 4.05 Å", "Bi": "8 Ba (4 at 3.56 and 4 at 3.78 Å)"}, "lowest_mixture_of_other_formulas": [{"formula": "Ba5Bi4", "space_group": "Cmce", "share_of_atoms": 0.643, "formation_energy_eV_per_atom": -1.187, "structure_is_by_analogy": true}, {"formula": "Ba3Bi2", "space_group": "I-42d", "share_of_atoms": 0.357, "formation_energy_eV_per_atom": -1.177, "structure_is_by_analogy": true}], "energy_above_that_mixture_meV_per_atom": 16}, "measured": ["Measured at an unlisted temperature: a = 10.550 Å (Li et al., Inorganic Chemistry 42, 6940, 2003; COD 4344123). The relaxed volume is 1.2% larger. In the measured cell, the relaxed fractional coordinates put every atom within 0.01 Å of its measured place.", "Measured: volume 41.94 Å³/atom (diffraction)."], "structure": {"cell": {"a": 10.593}, "sites": [["Ba", "16c", 0.0734, 0.0734, 0.0734], ["Bi", "12a", 0.375, 0, 0.25]], "relaxed_in": "r²SCAN+rVV10", "before_relaxation": {"source": "a measured one from the Crystallography Open Database", "space_group": "I-43d", "cell": {"a": 10.55}, "sites": [["Ba", "16c", 0.073, 0.073, 0.073], ["Bi", "12a", 0.375, 0, 0.25]]}}, "notes_on_the_results": {"notes": ["The values with spin–orbit coupling rest on a further run, with no atom moved. All the others leave it out. In our tests on six compounds, our DFT code and VASP differed by 0.01 eV per atom on average in the coupling's effect on the formation energy. The coupling's change in the states at the Fermi level is only rough, above all near a band's edge, since its tetrahedra aren't corrected for the bands' curvature.", "The crystal lies 22 meV per atom above another structure of this formula, one built by analogy with a form of Ba₄P₃, in space group Pbam. That structure has a formation energy of −1.189 eV per atom and 43.3 Å³ per atom, and is listed with 56 atoms in its primitive cell. On its own mesh of k-points, that structure's gap is 0.4 eV in r²SCAN+rVV10 (a full calculation, which looks between those k-points, may find it up to 1 eV narrower, or closed).", "The relaxed crystal is itself among the listed phases, one from the Materials Project, and the Materials Project or the COD lists a sample in its space group.", "No lower state came from starting with parallel or opposed spins.", "Spin–orbit coupling's change in the states at the Fermi level is so large that it may come from a sharp peak in the density of states, and is then unreliable."]}, "run_times": {"relaxation_and_ground_state": ["Our DFT code, r²SCAN+rVV10 single point, 4 runs (14 atoms): from 12 s (4×4×4 k-mesh, light settings) to 50 s (3×3×3 k-mesh, spin-polarised) on 4 vCPUs (AMD EPYC), summing to 1.9 min.", "Our DFT code, r²SCAN+rVV10 single point, 4 runs (spin-polarised, light settings): from 10 s (14 atoms, 4×4×4 k-mesh) to 35 s (28 atoms, 32 k-points) on 16 vCPUs (AMD EPYC), summing to 87 s.", "Our DFT code, r²SCAN+rVV10 relaxation, 2 runs (14 atoms): 12 s (6×6×6 k-mesh, 2 steps) and 15 s (4×4×4 k-mesh, 5 steps) on 16 vCPUs (AMD EPYC).", "Our DFT code, r²SCAN+rVV10 single point with band energies, 2 runs (14 atoms, 5×5×5 k-mesh, bands at 32 k-points): 18 s each on 16 vCPUs (AMD EPYC).", "Our DFT code, r²SCAN+rVV10 single point with density of states (14 atoms, 32 k-points, 256-point k-mesh for the density of states): 13 s on 16 vCPUs (AMD EPYC).", "Our DFT code, r²SCAN+rVV10+SOC single point with density of states (14 atoms, 32 k-points, 256-point k-mesh for the density of states): 30 s on 16 vCPUs (AMD EPYC).", "Together these used 59 vCPU-minutes."]}}